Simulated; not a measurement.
{"formula": "Ag7Zn2Ga3", "space_group": "P2/m", "property": "relaxed structure and formation energy", "method": {"name": "r²SCAN", "program": "dft", "known_error": "On alloys and other crystals with few anions or none in our tests, it missed measured formation enthalpies by 0.05 eV per atom and volumes by 1.5% on average. Its competing phases and elements may have used any of our builds. Put on one zero, their energies agreed within 0.13 meV per atom in nine of ten, but about one magnetic run in fifty ended in another state."}, "notes": ["A learned potential took the relaxation's first steps, and DFT finished it. No distortion of lower symmetry was looked for, except any that an order of spins or orbitals brings, so the crystal may be unstable against one.", "The hull is built from a list of measured and predicted phases of these elements, in the same method. Most of those were relaxed by a learned potential and then loosely by DFT, which in a few left the potential's cell as it was.", "In our tests the cohesive energies of 22 transition metals missed by 0.4 eV per atom on average, and a compound carries its elements' errors in proportion.", "The states at the Fermi level are averaged over about 0.1 eV.", "A label such as Ag1 counts that element's sites, in the structure's order.", "The formation energy is relative to fcc Ag, hcp Zn and α-Ga.", "Our list of phases has no other structure of this formula, so none was compared."], "values": {"formation_energy_eV_per_atom": 0.059, "energy_above_hull_meV_per_atom": 92, "cohesive_energy_eV_per_atom": 2.57, "band_gap_eV": 0.0, "states_at_fermi_level_per_eV_per_atom": 0.27, "unenhanced_sommerfeld_coefficient_mJ_per_K2_per_mol_of_atoms": 0.64, "density_g_per_cm3": 8.97, "volume_Å3_per_atom": 16.89, "magnetic_order": "none", "dimensions_of_bonding": 3, "is_polar": false, "nearest_neighbours_Å": {"Ag–Zn": 2.65, "Ag–Ag": 2.66, "Ag–Ga": 2.76}, "neighbours": {"Ag1": "8 Ag (2 at 2.82, 2 at 2.86 and 4 at 2.92 Å) and 4 Ga at 3.00 Å [cuboctahedron]", "Ag2": "2 Zn at 2.74 Å, 3 Ga (1 at 2.79 and 2 at 2.80 Å) and 7 Ag at 2.82 to 3.03 Å [cuboctahedron]", "Ag3": "1 Zn at 2.71 Å, 3 Ga (2 at 2.82 and 1 at 2.92 Å) and 8 Ag at 2.86 to 3.03 Å [cuboctahedron]", "Ag4": "2 Zn at 2.65 and 2.73 Å, 4 Ag (1 at 2.66, 1 at 2.67 and 2 at 2.86 Å) and 4 Ga (2 at 2.76 and 2 at 3.07 Å)", "Zn": "5 Ag at 2.65 to 2.74 Å, 4 Ga (2 at 2.80 and 2 at 3.21 Å) and 2 Zn at 2.86 Å", "Ga1": "10 Ag (4 at 2.80, 2 at 2.92 and 4 at 3.00 Å) and 2 Ga at 2.86 Å [cuboctahedron]", "Ga2": "7 Ag at 2.76 to 3.07 Å, 4 Zn (2 at 2.80 and 2 at 3.21 Å) and 2 Ga at 2.86 Å"}, "lowest_mixture_of_other_formulas": [{"formula": "Ag4ZnGa", "space_group": "Pnma", "share_of_atoms": 0.841, "formation_energy_eV_per_atom": -0.036, "structure_is_from": "Alexandria"}, {"formula": "Ga", "share_of_atoms": 0.11}, {"formula": "Ag6Zn7", "space_group": "R-3m", "share_of_atoms": 0.049, "formation_energy_eV_per_atom": -0.052, "structure_is_from": "Alexandria"}], "energy_above_that_mixture_meV_per_atom": 92}, "structure": {"cell": {"a": 5.269, "b": 2.861, "c": 13.498, "beta": 95.13}, "sites": [["Ag", "1a", 0, 0, 0], ["Ag", "2m", 0.29, 0, 0.834], ["Ag", "2n", 0.2179, 0.5, 0.1763], ["Ag", "2n", 0.2464, 0.5, 0.4856], ["Zn", "2n", 0.0886, 0.5, 0.673], ["Ga", "1e", 0.5, 0.5, 0], ["Ga", "2m", 0.4579, 0, 0.3388]], "relaxed_in": "r²SCAN", "before_relaxation": {"source": "a calculated one from the Alexandria database", "space_group": "P2/m", "cell": {"a": 5.372, "b": 2.855, "c": 13.781, "beta": 95.6}, "sites": [["Ag", "1a", 0, 0, 0], ["Ag", "2m", 0.2856, 0, 0.8339], ["Ag", "2n", 0.2221, 0.5, 0.1751], ["Ag", "2n", 0.247, 0.5, 0.4901], ["Zn", "2n", 0.0775, 0.5, 0.6735], ["Ga", "1e", 0.5, 0.5, 0], ["Ga", "2m", 0.4551, 0, 0.339]]}}, "notes_on_the_results": {"notes": ["No lower state came from starting with parallel spins."]}, "run_times": {"relaxation_and_ground_state": ["The learned potential PET-MAD, first guess at the structure, which DFT may not use (12 atoms): 10 s on 4 vCPUs (AMD EPYC).", "r²SCAN single point, 2 runs (12 atoms): 16 s (160 k-points, light settings) and 38 s (48 k-points, spin-polarised) on 4 vCPUs.", "r²SCAN single point, 3 runs (12 atoms): from 16 s (432 k-points) to 28 s (160 k-points, spin-polarised, light settings) on 16 vCPUs (Intel Xeon), summing to 66 s.", "r²SCAN relaxation, 2 runs (12 atoms): 22 s (192 k-points, 5 steps) and 32 s (432 k-points, 4 steps) on 16 vCPUs (Intel Xeon).", "r²SCAN single point with band energies (12 atoms, 216 k-points, bands at 312 k-points): 55 s on 16 vCPUs (Intel Xeon).", "Together these used 51 vCPU-minutes."]}}